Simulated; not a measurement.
{"formula": "MgSn5Br12", "space_group": "C2/m", "property": "relaxed structure and formation energy", "method": {"name": "r²SCAN+rVV10", "program": "our DFT code", "known_error": "On layered crystals in our tests, it missed measured formation enthalpies by 0.08 eV per atom and volumes by 1.9% on average. Its competing phases and elements may have used any of our builds. Put on one zero, their energies agreed within 0.13 meV per atom in nine of ten, but about one magnetic run in fifty ended in another state."}, "notes": ["A learned potential took the relaxation's first steps, and DFT finished it. No distortion of lower symmetry was looked for, except any that an order of spins or orbitals brings, so the crystal may be unstable against one.", "The values with spin–orbit coupling rest on a further run, with no atom moved. All the others leave it out. In our tests on six compounds, our DFT code and VASP differed by 0.01 eV per atom on average in the coupling's effect on the formation energy.", "The hull is built from a list of measured and predicted phases of these elements, in the same method. Most of those were relaxed by a learned potential and then loosely by DFT, which in a few left the potential's cell as it was.", "A label such as Sn1 counts that element's sites, in the structure's order.", "The formation energy is relative to hcp Mg, grey Sn and solid Br₂.", "Our list of phases has no other structure of this formula, so none was compared.", "The gap of a halide in r²SCAN+rVV10 is typically 25 to 35% too narrow, by our tests."], "caution": "Some of these results are doubtful; see the notes after them.", "values": {"formation_energy_eV_per_atom": -0.929, "energy_above_hull_meV_per_atom": 50, "cohesive_energy_eV_per_atom": 2.98, "band_gap_eV": 2.39, "density_g_per_cm3": 4.47, "volume_Å3_per_atom": 32.55, "magnetic_order": "none", "formation_energy_with_spin_orbit_eV_per_atom": -0.918, "band_gap_with_spin_orbit_eV": 2.33, "dimensions_of_bonding": 2, "is_polar": false, "nearest_neighbours_Å": {"Mg–Br": 2.7, "Sn–Br": 2.96}, "neighbours": {"Mg": "6 Br at 2.70 Å [MgBr₆ octahedron]", "Sn1, Sn2 and Sn3": "6 Br at 2.96 to 3.00 Å [SnBr₆ octahedron, angles 79 to 96°]", "Br1": "3 Sn (2 at 2.96 and 1 at 2.98 Å)", "Br2 and Br3": "1 Mg at 2.70 Å and 2 Sn at 3.00 Å", "Br4": "3 Sn (2 at 2.99 and 1 at 3.00 Å)"}, "lowest_mixture_of_other_formulas": [{"formula": "SnBr2", "space_group": "Pnma", "share_of_atoms": 0.833, "formation_energy_eV_per_atom": -0.832, "structure_is_from": "the Materials Project"}, {"formula": "MgBr2", "space_group": "P-3m1", "share_of_atoms": 0.167, "formation_energy_eV_per_atom": -1.71, "structure_is_from": "the Materials Project"}], "energy_above_that_mixture_meV_per_atom": 50}, "structure": {"cell": {"a": 7.331, "b": 12.701, "c": 12.82, "beta": 100.99}, "sites": [["Mg", "2a", 0, 0, 0], ["Sn", "2d", 0, 0.5, 0.5], ["Sn", "4g", 0, 0.3333, 0], ["Sn", "4h", 0, 0.1677, 0.5], ["Br", "4i", 0.1201, 0, 0.367], ["Br", "4i", 0.2614, 0, 0.8771], ["Br", "8j", 0.1922, 0.151, 0.1232], ["Br", "8j", 0.1219, 0.3345, 0.3622]], "relaxed_in": "r²SCAN+rVV10", "before_relaxation": {"source": "a calculated one from the Alexandria database", "space_group": "C2/m", "cell": {"a": 7.441, "b": 12.928, "c": 14.065, "beta": 90.01}, "sites": [["Mg", "2a", 0, 0, 0], ["Sn", "2d", 0, 0.5, 0.5], ["Sn", "4g", 0, 0.3333, 0], ["Sn", "4h", 0, 0.1667, 0.5], ["Br", "4i", 0.1663, 0, 0.3786], ["Br", "4i", 0.3025, 0, 0.8898], ["Br", "8j", 0.1508, 0.151, 0.1103], ["Br", "8j", 0.1662, 0.3333, 0.3781]]}}, "notes_on_the_results": {"notes": ["Through its 6 Br, Mg shares edges with 6 Sn. Through their 6 Br, Sn1 and Sn3 each share edges with 6 Sn. Through its 6 Br, Sn2 shares edges with 3 Mg and 3 Sn.", "The strongest bonds, judged by their lengths, form layers, and the shortest contact between those is Br–Br at 3.78 Å.", "No moments survive from a start with parallel spins.", "Whether the band gap is direct is left open, since the calculated cell is nearly 3 copies of a smaller one, whose bands it folds together."]}, "run_times": {"relaxation_and_ground_state": ["The learned potential PET-MAD, first guess at the structure, which DFT may not use (18 atoms): 10 s on 4 vCPUs (AMD EPYC).", "Our DFT code, r²SCAN+rVV10 single point (18 atoms, 18 k-points, spin-polarised): 14 s on 16 vCPUs (Intel Xeon).", "Our DFT code, r²SCAN+rVV10 single point (18 atoms, 12 k-points): 15 s on 4 vCPUs (Intel Xeon).", "Our DFT code, r²SCAN+rVV10 relaxation, 3 runs (18 atoms): from 9 s (24 k-points, 2 steps) to 21 s (18 k-points, 8 steps) on 16 vCPUs (Intel Xeon), summing to 42 s.", "Our DFT code, r²SCAN+rVV10 single point with band energies, 2 runs (18 atoms, 24 k-points): 13 s (bands at 35 k-points) and 16 s (bands at 55 k-points) on 16 vCPUs (Intel Xeon).", "Our DFT code, r²SCAN+rVV10+SOC single point with band energies (18 atoms, 12 k-points, bands at 8 k-points): 23 s on 16 vCPUs (Intel Xeon).", "Together these used 30 vCPU-minutes."]}}